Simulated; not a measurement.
{"formula": "C24H22Cl2N4O6", "space_group": "P-1", "property": "refractive index and optical absorption", "method": {"name": "r²SCAN+rVV10 by independent particles, moved to HSE06's gap, without excitons, local fields, phonons or spin–orbit coupling", "program": "dft", "known_error": "In our tests on three crystals of molecules or rare-gas atoms the refractive index was 6 to 9% too high, partly because their relaxed cells are denser than the measured ones."}, "notes": ["Local fields, which are strong in a molecule or a molecular ion, would lower the index most along its bonds, and can halve the birefringence, though they hardly changed a carbonate's.", "The onsets rest on HSE06's gap, which is too narrow in such crystals, and leave out excitons, which lower a real edge and so take back much of that error, or reverse it. In our two tests, that gap lay 0.3 and 0.4 eV above the measured edge of absorption.", "Coordinates of k are in the reciprocal axes of the conventional cell."], "caution": "Some of these results are doubtful; see the notes after them.", "structure": {"cell": {"a": 4.9, "b": 8.575, "c": 13.45, "alpha": 97.77, "beta": 92.02, "gamma": 101.84}, "sites": [["C", "2i", 0.0435, 0.4625, 0.2843], ["C", "2i", 0.0285, 0.3322, 0.5731], ["C", "2i", 0.0801, 0.3976, 0.6742], ["C", "2i", 0.1684, 0.5062, 0.8772], ["C", "2i", 0.1546, 0.2095, 0.5324], ["C", "2i", 0.2585, 0.3367, 0.7346], ["C", "2i", 0.3005, 0.0077, 0.0757], ["C", "2i", 0.3568, 0.7338, 0.6858], ["C", "2i", 0.3343, 0.1513, 0.5937], ["C", "2i", 0.3875, 0.2135, 0.6945], ["C", "2i", 0.3887, 0.8633, 0.0496], ["C", "2i", 0.3938, 0.1447, 0.03], ["H", "2i", 0.1107, 0.6211, 0.4739], ["H", "2i", 0.1091, 0.3534, 0.1357], ["H", "2i", 0.114, 0.1609, 0.4534], ["H", "2i", 0.2021, 0.5464, 0.9575], ["H", "2i", 0.2673, 0.487, 0.3048], ["H", "2i", 0.4009, 0.8573, 0.6698], ["H", "2i", 0.4373, 0.7348, 0.7629], ["H", "2i", 0.4388, 0.355, 0.8812], ["H", "2i", 0.4351, 0.0561, 0.5627], ["H", "2i", 0.4624, 0.6608, 0.6331], ["H", "2i", 0.4709, 0.8297, 0.2574], ["O", "2i", 0.0614, 0.6791, 0.6738], ["O", "2i", 0.3034, 0.7374, 0.0869], ["O", "2i", 0.3186, 0.2759, 0.0485], ["N", "2i", -0.0025, 0.5681, 0.8249], ["N", "2i", 0.3048, 0.3997, 0.8362], ["Cl", "2i", 0.0618, 0.0164, 0.1677]], "relaxed_in": "r²SCAN+rVV10", "starting_structure": "a measured one from the Crystallography Open Database"}, "values": {"refractive_index_at_long_wavelengths": 1.84, "electronic_permittivity": 3.38, "refractive_index_at_589_nm": 1.92, "refractive_index_at_589_nm_by_polarisation": {"at 28° from a": 1.69, "at 4° from c": 1.88, "at 16° from b": 2.17}, "birefringence_at_long_wavelengths": 0.371, "birefringence_at_589_nm": 0.479, "abbe_number": null, "onset_of_direct_absorption_at_1_per_μm_eV": 3.12, "onset_above_band_gap_eV": 0.72, "onset_of_direct_absorption_at_10_per_μm_eV": 3.15, "direct_absorption_at_589_nm_per_μm": 0, "efficiency_of_an_ideal_solar_cell_0.5_μm_thick_by_direct_absorption_percent": 4.3}, "ground_state": {"method": "r²SCAN+rVV10", "program": "dft", "energy_above_hull_meV_per_atom": 276, "magnetic_order": "none"}, "notes_on_the_results": {"notes": ["Every transition is moved up by 0.76 eV, which makes the least direct gap 2.41 eV, as in HSE06. That is also its band gap, to within 0.02 eV.", "The transition across r²SCAN+rVV10's least direct gap, at the zone-boundary point k = (0.5, 0, −0.5), is forbidden or nearly so: its Kane energy 2|p|²/m is under 0.01 eV. The first transition at that point whose mean Kane energy is 1 eV or more lies 2.31 eV higher.", "Direct absorption that is under 1 per μm, but can still matter in a thick piece, begins at the least direct gap of 2.41 eV.", "Some polarisation reaches 1 per μm at 2.44 eV, but from 2.59 to 3.10 eV none does, and only at 3.59 eV do they all. The first polarisation lies at 20° from a and the last at 17° from a, 27° apart. In between, the strongest absorption falls back to 0.00 per μm, at 2.84 eV.", "Up to 9 eV, the mean ε₂, smoothed by 0.1 eV, has peaks of 2.5 at 3.4 eV, 3.0 at 4.9 eV, 4.4 at 5.9 eV and 1.9 at 6.8 eV.", "The mean index rises by 0.0795 from 656 to 486 nm, for an Abbe number of 11.6, which doesn't count, since the crystal absorbs at or near those wavelengths.", "Sunlight (AM1.5G) offers 7.5 mA/cm² above the band gap of 2.40 eV, of which a film 500 nm thick on a mirror, with no reflection at its front, absorbs 2.3. With only the radiative loss of a perfect absorber with that gap, a film's efficiency would be 4.3%.", "A weaker band lies below the main absorption, and the onset at 1 per μm may be either's.", "The remaining notes are on the crystal's structure and ground state.", "In our tests on crystals of molecules, so narrow a gap in r²SCAN+rVV10 was typically 25 to 40% narrower than HSE06's, which may itself be too narrow."]}, "run_times": {"this_property": ["HSE06 single point with band energies (58 atoms, 20 k-points, bands at 6 k-points): 31 s on 32 vCPUs (Intel Xeon).", "r²SCAN+rVV10 single point with independent-particle optics (58 atoms, 36 k-points, 230 bands, k·p interpolation between the k-points): 74 s on 16 vCPUs (AMD EPYC).", "r²SCAN+rVV10 single point with independent-particle optics (58 atoms, 36 k-points, 1 k-point for the optics, 75 empty bands): 47 s on 16 vCPUs (Intel Xeon).", "Together these used 49 vCPU-minutes."]}}